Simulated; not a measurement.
{"formula": "HfNiIrAl", "space_group": "F-43m", "property": "surface energy and work function", "of": {"face": "(1 0 0)", "terminations": ["NiIr, with HfAl at 1.55 Å beneath it as cut", "HfAl, with NiIr at 1.55 Å beneath it as cut"]}, "method": {"name": "r²SCAN on a slab", "program": "dft", "known_error": "In our r²SCAN tests on four faces of Fe and Ni, work functions were 0.25 to 1.0 eV too low, and Fe's mean surface energy matched measurement; other magnets' are untested."}, "notes": ["The slab was started in the crystal's magnetic order, and no other was tried at the face.", "The surface stress is rough: in our test on one face of a metal, it went from 0.8 to 1.9 N/m with the mesh and the thickness.", "The moments are sizes, for each element's outermost atoms, however deep those lie. Each is within a sphere whose radius is about 0.4 of its atom's shortest bond, so a change in that bond at the face changes the value by that alone.", "The cut breaks 10.4 Hf–Al (3.10 Å), 10.4 Hf–Ir (2.68 Å), 10.4 Hf–Ni (2.68 Å), 10.4 Ir–Al (2.68 Å), 10.4 Ni–Al (2.68 Å) and 10.4 Ni–Ir (3.10 Å) bonds per nm², for the two new faces together.", "The slab's two sides differ, so its energy and stress are their means, and any pair of numbers is in the order of the terminations.", "The slab is bare and stoichiometric. A learned potential (PET-OMat) chose its cut and starting positions, from which r²SCAN relaxed it, with its middle held. A reconstruction may have been missed, and no other thickness was tried.", "The values leave out spin–orbit coupling.", "The remaining notes are on the crystal's structure and ground state.", "r²SCAN can give a metal moments that are too large, or that the real one lacks, and can choose the wrong order."], "structure": {"cell": {"a": 6.195}, "sites": [["Hf", "4a", 0, 0, 0], ["Ni", "4c", 0.25, 0.25, 0.25], ["Ir", "4d", 0.75, 0.75, 0.75], ["Al", "4b", 0.5, 0.5, 0.5]], "relaxed_in": "r²SCAN", "starting_structure": "a calculated one from the Alexandria database", "slab": {"atoms": 32, "thickness_A": 12.4, "surface_cell": {"a": 4.38, "b": 8.76, "gamma": 90.0}}}, "values": {"mean_surface_energy_J_per_m2": 2.64, "work_function_eV": [4.5, 3.84], "mean_tensile_surface_stress_averaged_over_directions_N_per_m": 3.7, "outer_atoms_move_out_from_slab_middle_A": [{"Ir": -0.15, "Ni": -0.18}, {"Al": -0.06, "Hf": 0.03}], "moment_within_spheres_of_topmost_atoms_μB": [{"Ni": 0.4}, {"Ni": 0.44}], "their_moment_within_spheres_in_the_crystal_μB": [{"Ni": 0.67}, {"Ni": 0.67}]}, "ground_state": {"method": "r²SCAN", "program": "dft", "energy_above_hull_meV_per_atom": 9, "magnetic_order": "antiferromagnetic"}, "notes_on_the_results": {"notes": ["Another cut of this face gives 2.58 J/m², as the mean of its two sides.", "The remaining notes are on the crystal's structure and ground state.", "Spin–orbit coupling takes the ground state's density of states at the Fermi level from 0.05 to 0.10 per eV per atom."]}, "run_times": {"this_property": ["The learned potential PET-OMat, first guess at the structure, which DFT may not use (8 atoms): 9 s on 4 vCPUs (AMD EPYC).", "The learned potential PET-OMat, screening and relaxations of candidate slabs, 3 runs (at most 96 atoms): from 37 s (1 face) to 86 s (8 faces) on 16 vCPUs (AMD EPYC), summing to 2.8 min.", "r²SCAN relaxation in a fixed cell, 10 runs (spin-polarised, cell with vacuum): from 31 s (16 atoms, 81 k-points, 4 steps) to 8.9 min (32 atoms, 45 k-points, 6 steps) on 16 vCPUs (Intel Xeon), summing to 33 min.", "r²SCAN single point, 9 runs (spin-polarised): from 45 s (16 atoms, 169 k-points, cell with vacuum) to 7.2 min (32 atoms, 104 k-points, cell with vacuum) on 16 vCPUs (Intel Xeon), summing to 33 min.", "Together these used 18 vCPU-hours.", "These runs were for 5 cuts of its faces together."]}}